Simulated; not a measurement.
{"formula": "LaMgAgSn2", "space_group": "I-4m2", "property": "orbital make-up of the electronic states", "method": {"name": "r²SCAN, with Löwdin's projections of the states", "program": "our DFT code", "known_error": "In our tests on 61 crystals, our DFT code and VASP agreed within 0.05 eV on a centre and 1 point on a share nine times in ten, but another choice of orbitals often changes a share by 10 to 60% of itself, and typically moves a centre by 0.1 eV, or by 0.3 for an early metal's d and 0.7 for a metal's p."}, "notes": ["Our DFT code projects the states on free atoms' orbitals, made orthogonal by Löwdin's method, and our own script averages over energy, so counts and shares are approximate.", "A shell's centre is the mean energy of the middle 80% of its filled states, over all its element's atoms, and its marks are the means around their 10% and 90% points. Its count includes its share of the bonds, so a formally empty shell has one too.", "Energies are from the Fermi level, and states are counted down to −12 eV, or −17 for La 5d, Sn 5s and Sn 5p. A shell may have gaps between its marks, so its centre is a mean and needn't be a level. Weight in a distant band can pull a mark far out, and the centre too.", "Densities of states are of both spins, and are converged to about 5%, except beside narrow peaks and in dips. Those at the Fermi level are averaged over about 0.1 eV, so beside a steep edge they take in its tail.", "The rest of the states lies in shells that aren't named, such as most elements' outer s, or in no orbital, as between the atoms. Most metals' empty p shells aren't projected on, so their neighbours' counts and shares take in part of that weight.", "The d shell of La is wide enough to take in part of the neighbours' states, so its weight in the filled states and at the Fermi level can be too high.", "The f shell of La is empty in the free atom, so its count is mixed in from other states, and its weight in the filled states and at the Fermi level depends much on the projection.", "These states are calculated without spin–orbit coupling, which would split Sn 5p."], "values": {"filled_shells": {"La 5d": {"electrons_per_atom": 2.2, "centre_eV": -2.27, "lower_mark_eV": -6.9, "upper_mark_eV": -0.3}, "La 4f": {"electrons_per_atom": 0.2, "centre_eV": -1.37, "lower_mark_eV": -4.4, "upper_mark_eV": -0.1}, "Ag 4d": {"electrons_per_atom": 9.8, "centre_eV": -5.4, "lower_mark_eV": -5.8, "upper_mark_eV": -4.5}, "Sn 5s": {"electrons_per_atom": 1.5, "centre_eV": -7.98, "lower_mark_eV": -9.4, "upper_mark_eV": -3.3}, "Sn 5p": {"electrons_per_atom": 3.3, "centre_eV": -2.82, "lower_mark_eV": -5.9, "upper_mark_eV": -1.0}}, "states_at_the_fermi_level_per_eV_per_atom": 0.64, "mean_states_per_eV_per_atom_in_ranges_from_the_fermi_level": {"−1.5 to 0 eV": 0.31, "−0.3 to 0 eV": 0.38, "0 to 0.3 eV": 0.63, "0 to 1.5 eV": 0.98}, "shares_at_the_fermi_level_percent": {"La 5d": 42, "Sn 5p": 28, "Sn 5s": 7, "La 4f": 7, "Ag 4d": 3, "the rest": 13}, "states_at_the_fermi_level_per_eV_per_atom_of_its_element": {"La 5d": 1.35, "La 4f": 0.22, "Ag 4d": 0.091, "Sn 5s": 0.12, "Sn 5p": 0.44}}, "structure": {"cell": {"a": 4.544, "c": 12.374}, "sites": [["La", "2a", 0, 0, 0], ["Mg", "2c", 0, 0.5, 0.25], ["Ag", "2d", 0, 0.5, 0.75], ["Sn", "4e", 0, 0, 0.3863]], "relaxed_in": "r²SCAN", "starting_structure": "a calculated one from the Alexandria database"}, "ground_state": {"method": "r²SCAN", "program": "our DFT code", "energy_above_hull_meV_per_atom": 41, "magnetic_order": "none"}, "notes_on_the_results": {"notes": ["Within 1.5 eV of the Fermi level the density of states, per eV and atom and averaged over about 0.1 eV, is highest (6.05) at the upper end of that range. Within 1.5 eV of the Fermi level it is lowest (0.23) at −0.35 eV."]}, "run_times": {"this_property": ["Our DFT code, r²SCAN single point with density of states (5 atoms, 8×8×8 k-mesh, 16×16×16 k-mesh for the density of states): 21 s on 16 vCPUs (AMD EPYC)."]}}